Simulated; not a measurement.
{"title": "Infrared bands before and after a step. SiHCl₃(g) → SiHCl₂* + Cl*, at two neighbouring top atoms (bare Si and bare Si) on otherwise H-covered Si(111)", "sort": "dissociative adsorption", "process": "epitaxy on Si from the vapour, or its doping, pretreatment or contamination", "equation": "SiHCl₃(g) → SiHCl₂* + Cl*", "surface": "H-covered Si(111): unreconstructed. Each dangling bond bears H, except at the reacting site. The site is two neighbouring top atoms (Si and Si), which are bare. What it costs to uncover a site isn't counted. In the equation, * marks a group on the surface.", "molecules": ["trichlorosilane"], "series": [{"series": "dissociative adsorption, as the face changes (reaction: SiHCl₃(g) → SiHCl₂* + Cl*; crystal: Si; cover of the other sites: H)", "what_changes": "the face", "here": "(111), at two neighbouring top atoms (bare Si and bare Si)"}, {"series": "dissociative adsorption, as the reaction changes (crystal: Si; face: (111); cover of the other sites: H; at two neighbouring top atoms (bare Si and bare Si))", "what_changes": "the reaction", "here": "SiHCl₃(g) → SiHCl₂* + Cl*"}], "method": {"structures": "The slab has 8 atomic layers, and was built at the bulk's r²SCAN+rVV10 lattice constants. Its lowest two layers are held, as is the underside's ending of H. The top's reconstruction and cover were chosen, and weren't tested against others. A learned potential (or in a few steps a rule) proposed the step's product, and r²SCAN+rVV10 in our DFT code relaxed it and the surface before the step. Lower forms may exist. The periodic cell is 11.53 by 11.53 Å at 120°, with about 10 Å of vacuum along z. For this record each method relaxed all but the 27 held atoms again, in that same cell, by our quasi-Newton optimiser on VASP's forces, to 0.015 eV/Å unless a doubt says otherwise.", "dft": "Plane-wave PAW DFT in VASP 6.6.1, with a cutoff of 520 eV, a 2×2 mesh of k-points shifted from Γ by 0.5 and 0.5 of a step, Gaussian smearing of 0.02 eV, a dipole correction, and no spin unless a note says so. A value is r²SCAN+rVV10's unless it names another method.", "vibrations": "Each method's force constants are from central differences of its forces, at ±0.03 Å, or ±0.015 Å for an H on C, N, O, F or another H. Only the atoms whose positions are listed move: the added and the reacting groups, some other groups whose bond to H the step stretches, shortens or turns, and some of the atoms that hold them. The others are held in place, and atoms that a translation of the slab relates share their constants.", "bands": "A band gathers nearby modes with one assignment, and gives their summed intensity and their mean wavenumber, weighted by the intensities of r²SCAN+rVV10's modes. Another method's modes, and those with every moving H replaced by D, are matched by overlap, and left out where that is poor. Modes under 300 cm⁻¹ aren't given, nor the slab's own, nor most that are dark because like groups move out of phase. A band's coupling is the kinetic energy that the held neighbours would have as free masses, as a share of its own. It's stated from 4%, where the band is less sure, and the band is left out from 8%, or from 30% for a ligand's own motion. Some that are given still lie among the slab's own phonons, and would mix with them.", "assignments": "Our code makes the assignments, by each bond's share of the potential energy and the bends' kinetic energies. Shares are rough for bends, and for bonds in a ring or a bridge, so a name with a share under half is unsure too. “On” lists a group's bonded neighbours, and a dash says nothing of a bond's order. Symmetric and antisymmetric compare a bridge's bonds to like atoms, and otherwise the like bonds of the atom that is named first. A force constant is the Cartesian one between the bond's two atoms, along the bond, and not a valence one.", "intensities": "An intensity is the usual double-harmonic one, per mole of cells, for only the named directions of the field. The normal one is from the slope of the whole cell's dipole, so it includes the slab's screening, and is that for a field in the vacuum. That slope is found from the forces in fields of ±0.1 V/Å. The in-plane one sums both directions, from PBEsol's Born charges by perturbation theory, with no dipole correction. These are rough on so few k-points, and what their sum misses zero by is taken off the slab's own heavy atoms. No in-plane one is given for a structure with spin, a gap under 0.5 eV or Born charges that failed our checks, where a band that looks weak may be strong for a field along the surface.", "anharmonicity": "“With anharmonicity” is an estimate for stretches of H, which takes each bond as a Morse oscillator whose exponent is from DFT's forces at ±0.06 Å, with one exponent for all of a carbon's H. It's rough for hydrogen-bonded groups."}, "known_errors": ["Against 31 measured bands of groups on semiconductors, r²SCAN+rVV10's wavenumbers (with anharmonicity for stretches of H, and otherwise harmonic) are a median 0.6% off, or 12 cm⁻¹, with 12 too high. 30 are within 6%, and the worst is 7% off. Of 23 differences of 20 cm⁻¹ or more between like bands, 23 have the right sign, and their median error is 30%. That passed our marks, which were a median of 2.5%, nine in ten within 6%, four signs in five, and differences to 50%.", "Intensities weren't checked on surfaces. In 21 measured bands of 8 small gases, r²SCAN+rVV10's are a median 18% off, and lie between 0.7 and 1.6 times the measured ones, which are themselves unsure by 10 to 20%.", "The former's intensities of over 10 km/mol changed by a median of under 1% (at most 87%).", "The former's intensities of over 10 km/mol changed by a median 3% (at most 25%).", "Wavenumbers are unscaled, and are for this one structure at rest, with its periodic images moving in phase. Overtones, Fermi resonances, line widths, temperature, other conformers and sites, and coupling to groups that are held are all left out."], "before_the_step": {"moving_atoms": "Si₂H₂", "modes_given": "6 of 12", "bands": [{"assignment": "Si–H stretch of SiH on three Si", "at": "Si2 Si4", "modes": 2, "harmonic_per_cm": {"r²SCAN+rVV10": 2148, "rev-vdW-DF2": 2072, "PBEsol": 2090}, "with_anharmonicity_per_cm": 2069, "harmonic_with_D_per_cm": 1545, "bond_Å": {"r²SCAN+rVV10": 1.495, "rev-vdW-DF2": 1.508, "PBEsol": 1.508}, "force_constant_eV_per_Å2": 15.9}, {"assignment": "bend of SiH on three Si", "at": "Si2 Si4", "modes": 4, "harmonic_per_cm": {"r²SCAN+rVV10": 629, "rev-vdW-DF2": 602, "PBEsol": 590}, "harmonic_with_D_per_cm": 469, "normal_intensity_km_per_mol": {"r²SCAN+rVV10": 0.0, "rev-vdW-DF2": 0.0, "PBEsol": 0.0}}], "agreement": "rev-vdW-DF2's wavenumbers lie a mean 3.9% below r²SCAN+rVV10's. PBEsol's wavenumbers lie a mean 4.5% below r²SCAN+rVV10's.", "positions_Å": "Si2 3.86 2.21 16.42; Si4 9.61 5.55 16.41; H82 3.87 2.21 17.91; H84 9.60 5.55 17.91"}, "after_the_step": {"moving_atoms": "Si₅H₃Cl₃", "modes_given": "13 of 33", "bands": [{"assignment": "Si–H stretch of SiH on two Cl and Si", "at": "Si89", "modes": 1, "harmonic_per_cm": {"r²SCAN+rVV10": 2225, "rev-vdW-DF2": 2149, "PBEsol": 2146}, "with_anharmonicity_per_cm": 2146, "harmonic_with_D_per_cm": 1601, "normal_intensity_km_per_mol": {"r²SCAN+rVV10": 1.2, "rev-vdW-DF2": 1.5, "PBEsol": 1.2}, "bond_Å": {"r²SCAN+rVV10": 1.479, "rev-vdW-DF2": 1.492, "PBEsol": 1.495}, "force_constant_eV_per_Å2": 17.1}, {"assignment": "Si–H stretch of SiH on three Si", "at": "Si2 Si4", "modes": 2, "harmonic_per_cm": {"r²SCAN+rVV10": 2184, "rev-vdW-DF2": 2109, "PBEsol": 2114}, "with_anharmonicity_per_cm": 2106, "harmonic_with_D_per_cm": 1570, "bond_Å": {"r²SCAN+rVV10": 1.489, "rev-vdW-DF2": 1.502, "PBEsol": 1.504}, "force_constant_eV_per_Å2": 16.3}, {"assignment": "bend of SiH on two Cl and Si", "at": "Si89", "modes": 2, "harmonic_per_cm": {"r²SCAN+rVV10": 770, "rev-vdW-DF2": 740, "PBEsol": 724}, "range_per_cm": [758, 780], "by_field_per_cm": {"normal": 763, "in_plane": 775}}, {"assignment": "bend of SiH on three Si", "at": "Si2 Si4", "modes": 4, "harmonic_per_cm": {"r²SCAN+rVV10": 626, "rev-vdW-DF2": 601, "PBEsol": 588}, "range_per_cm": [616, 640], "harmonic_with_D_per_cm": 466, "normal_intensity_km_per_mol": {"r²SCAN+rVV10": 0.0, "rev-vdW-DF2": 0.1, "PBEsol": 0.1}}, {"assignment": "antisymmetric Si–Cl stretch of Cl on Si", "at": "Cl91 Cl92", "modes": 1, "harmonic_per_cm": {"r²SCAN+rVV10": 566, "rev-vdW-DF2": 542, "PBEsol": 555}, "normal_intensity_km_per_mol": {"r²SCAN+rVV10": 2.0, "rev-vdW-DF2": 1.9, "PBEsol": 1.2}, "bond_Å": {"r²SCAN+rVV10": 2.049, "rev-vdW-DF2": 2.067, "PBEsol": 2.056}, "force_constant_eV_per_Å2": 14.8}, {"assignment": "symmetric Si–Cl stretch of Cl on Si", "at": "Cl91 Cl92", "share_percent": 67, "mixed_with": "Si–Si stretch of SiH on two Cl and Si (24%)", "modes": 1, "harmonic_per_cm": {"r²SCAN+rVV10": 541, "rev-vdW-DF2": 520, "PBEsol": 530}, "harmonic_with_D_per_cm": 519, "bond_Å": {"r²SCAN+rVV10": 2.051, "rev-vdW-DF2": 2.069, "PBEsol": 2.058}, "force_constant_eV_per_Å2": 14.7}, {"assignment": "Si–Cl stretch of Cl on Si", "at": "Cl90", "modes": 1, "harmonic_per_cm": {"r²SCAN+rVV10": 516, "rev-vdW-DF2": 495, "PBEsol": 509}, "harmonic_with_D_per_cm": 516, "in_plane_intensity_km_per_mol": {"PBEsol": 1.2}, "bond_Å": {"r²SCAN+rVV10": 2.083, "rev-vdW-DF2": 2.102, "PBEsol": 2.087}, "force_constant_eV_per_Å2": 13.1}, {"assignment": "Si–Si stretch of SiH on two Cl and Si", "at": "Si89", "share_percent": 39, "mixed_with": "motion of the slab's own bonds (28%); symmetric Si–Cl stretch of Cl on Si (23%)", "coupling_percent": 7, "modes": 1, "harmonic_per_cm": {"r²SCAN+rVV10": 430, "rev-vdW-DF2": 415, "PBEsol": 418}, "harmonic_with_D_per_cm": 425, "normal_intensity_km_per_mol": {"r²SCAN+rVV10": 1.6, "rev-vdW-DF2": 1.8, "PBEsol": 1.6}, "bond_Å": {"r²SCAN+rVV10": 2.347, "rev-vdW-DF2": 2.359, "PBEsol": 2.35}, "force_constant_eV_per_Å2": 8.8}], "agreement": "rev-vdW-DF2's wavenumbers lie a mean 3.8% below r²SCAN+rVV10's, and it agrees on the order of 12 of 12 pairs of bands 20 to 200 cm⁻¹ apart. PBEsol's wavenumbers lie a mean 3.4% below r²SCAN+rVV10's, and it agrees on the order of 12 of 12 pairs of bands 20 to 200 cm⁻¹ apart.", "positions_Å": "Si1 -0.01 2.22 16.43; Si2 3.87 2.22 16.42; Si4 -1.93 5.57 16.40; Si5 1.93 5.55 16.37; H82 3.93 2.23 17.91; H84 -1.96 5.63 17.89; Si89 -0.21 1.97 18.76; Cl90 1.97 5.57 18.46; Cl91 1.60 1.51 19.61; Cl92 -0.98 3.60 19.71; H93 -1.12 0.85 19.07"}, "difference_spectrum": {"about": "r²SCAN+rVV10's harmonic spectrum of the moving groups alone, after the step less before, for a field along the normal, with Gaussian lines 20 cm⁻¹ wide at half height. These are its largest peaks above 950 cm⁻¹ that come from the bands given, each as the km/mol of one line of the same height. A band that only shifts makes a loss beside a gain, though one of the two can be too low or too weak to be listed. Gases aren't included. Nor are any groups that were held, whose intensities can change by as much or more, as an adsorbate screens or turns them.", "peaks": [{"per_cm": 2225, "gain": 1.2, "mostly": "Si–H stretch of SiH on two Cl and Si"}, {"per_cm": 2184, "mostly": "Si–H stretch of SiH on three Si"}, {"per_cm": 2148, "mostly": "Si–H stretch of SiH on three Si"}], "held_groups": "By PBEsol's forces in fields of ±0.1 V/Å, and with each bond as a local mode, the held bonds' stretches' summed normal intensity goes from 53 to 27 km/mol for 5 Si–H."}, "notes": ["The runs before the step had spin. They started from the moments of our DFT code's search for the lowest electronic state, and r²SCAN+rVV10's held the total moment at 0 μB. No other state was tried in VASP.", "Each run's warm-up is at the atoms' fixed density, where VASP warns that the stress and forces aren't correct. Those forces aren't used."], "run_times": ["r²SCAN+rVV10 relaxation in VASP, after a rough warm-up in PBEsol, 2 runs (88 to 93 atoms): 357 to 733 s each on 32 vCPUs (AMD EPYC).", "r²SCAN+rVV10 force constants and dipole derivatives by finite differences in VASP, after a rough warm-up in PBEsol, 4 runs (88 to 93 atoms): 3,874 to 8,063 s each on 32 vCPUs (AMD EPYC, Intel Xeon).", "r²SCAN+rVV10 forces in two fields along the normal in VASP, after a rough warm-up in PBEsol, 2 runs (88 to 93 atoms): 560 to 1,006 s each on 32 vCPUs (AMD EPYC, Intel Xeon).", "rev-vdW-DF2 relaxation in VASP, after a rough warm-up in PBEsol, 2 runs (88 to 93 atoms): 819 to 995 s each on 16 vCPUs (AMD EPYC, Intel Xeon).", "rev-vdW-DF2 force constants and dipole derivatives by finite differences in VASP, after a rough warm-up in PBEsol, 3 runs (88 to 93 atoms): 4,170 to 6,673 s each on 16 vCPUs (AMD EPYC).", "rev-vdW-DF2 forces in two fields along the normal in VASP, after a rough warm-up in PBEsol, 2 runs (88 to 93 atoms): 635 to 834 s each on 16 vCPUs (AMD EPYC).", "PBEsol relaxation in VASP, after a rough warm-up in PBEsol, 2 runs (88 to 93 atoms): 365 to 525 s each on 16 vCPUs (AMD EPYC).", "PBEsol force constants and dipole derivatives by finite differences in VASP, after a rough warm-up in PBEsol, 3 runs (88 to 93 atoms): 2,411 to 4,392 s each on 16 vCPUs (AMD EPYC).", "PBEsol forces in two fields along the normal in VASP, after a rough warm-up in PBEsol, 2 runs (88 to 93 atoms): 327 to 652 s each on 16 vCPUs (AMD EPYC, Intel Xeon).", "PBEsol Born charges by perturbation theory in VASP, after a rough warm-up in PBEsol (93 atoms): 1,702 s on 16 vCPUs (AMD EPYC)."]}